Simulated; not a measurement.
{"formula": "Mg3Pd4Ga", "space_group": "I4/mmm", "property": "surface energy and work function", "of": {"face": "(1 0 1)", "terminations": ["half a plane of Pd, with Ga at 0.49 Å beneath it as cut", "half a plane of Pd, with Mg at 0.53 Å, Pd at 1.07 Å and Mg at 1.56 Å beneath it as cut"]}, "method": {"name": "r²SCAN on a slab", "program": "dft", "known_error": "In our r²SCAN tests, work functions were 0.2 eV too low on average and up to 0.7 (37 faces of 16 crystals), and five elements' mean surface energies within 21% of measurement; compounds' are untested."}, "notes": ["The surface stress is rough: in our test on one face of a metal, it went from 0.8 to 1.9 N/m with the mesh and the thickness.", "The cut leaves half of one plane on each side, and a face that ends in a whole plane can have very different values.", "The slab's two sides differ, so its energy and stress are their means, and any pair of numbers is in the order of the terminations.", "The slab is bare and stoichiometric. A learned potential (PET-OMat) chose its cut and starting positions, from which r²SCAN relaxed it, with its middle held. A reconstruction may have been missed, and no other thickness was tried."], "values": {"mean_surface_energy_J_per_m2": 1.36, "work_function_eV": [4.5, 3.98], "mean_tensile_surface_stress_averaged_over_directions_N_per_m": 1.3, "outer_atoms_move_out_from_slab_middle_A": [{"Pd": -0.24}, {"Pd": -0.28}]}, "structure": {"cell": {"a": 4.32, "c": 13.125}, "sites": [["Mg", "2a", 0, 0, 0], ["Mg", "4e", 0, 0, 0.2501], ["Pd", "8g", 0, 0.5, 0.1198], ["Ga", "2b", 0, 0, 0.5]], "relaxed_in": "r²SCAN", "starting_structure": "a calculated one from the Alexandria database", "slab": {"atoms": 48, "thickness_A": 12.3, "surface_cell": {"a": 7.24, "b": 8.64, "gamma": 72.6}}}, "ground_state": {"method": "r²SCAN", "program": "dft", "energy_above_hull_meV_per_atom": 1, "magnetic_order": "none"}, "notes_on_the_results": {"notes": ["The cut breaks 23.5 Mg–Pd (2.67 to 2.75 Å), 13.4 Pd–Pd (3.05 Å), 10.1 Pd–Ga (2.67 Å), 6.7 Mg–Ga (3.05 Å) and 6.7 Mg–Mg (3.05 Å) bonds per nm², for the two new faces together.", "Another cut of this face gives 1.33 J/m², as the mean of its two sides.", "Another cut of this face gives 1.35 J/m²."]}, "run_times": {"this_property": ["The learned potential PET-OMat, first guess at the structure, which DFT may not use (8 atoms): 8 s on 4 vCPUs (AMD EPYC).", "The learned potential PET-OMat, screening and relaxations of candidate slabs, 3 runs (at most 112 atoms): from 34 s (1 face) to 3.6 min (14 faces) on 16 vCPUs (AMD EPYC), summing to 4.8 min.", "r²SCAN relaxation in a fixed cell, 7 runs (cell with vacuum): from 12 s (16 atoms, 81 k-points, 4 steps) to 3.1 min (48 atoms, 25 k-points, 4 steps) on 16 vCPUs, summing to 6.8 min.", "r²SCAN single point, 9 runs: from 20 s (32 atoms, 81 k-points, cell with vacuum) to 4.2 min (48 atoms, 56 k-points, cell with vacuum) on 16 vCPUs, summing to 8.5 min.", "r²SCAN single point, 4 runs: from 63 s (16 atoms, 169 k-points, cell with vacuum) to 3.0 min (8 atoms, 1,664 k-points) on 4 vCPUs (Intel Xeon), summing to 7.1 min.", "Together these used 5.8 vCPU-hours.", "These runs were for 7 cuts of its faces together."]}}